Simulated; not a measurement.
{"formula": "SrGeSe3", "space_group": "P2_1/c", "property": "spin–orbit splittings at the band edges", "method": {"name": "r²SCAN with spin–orbit coupling", "program": "dft", "known_error": "In our tests on 11 semiconductors with no atom heavier than tellurium, r²SCAN's split-off energies were typically 5% under the measured ones (in Carrier and Wei, arXiv:cond-mat/0403409), while its gaps are usually too narrow, and its spin splittings have had only one test against measurement (Sakano et al., arXiv:1205.3005)."}, "notes": ["The bands, and so the gap, were made self-consistent with spin–orbit coupling, with no atom moved.", "The crystal has an inversion, which with time reversal keeps every level twofold, so no band's spins are split.", "Coordinates of k are in the reciprocal axes of the conventional cell."], "caution": "The crystal's structure or ground state is in some doubt; see the notes after the results.", "values": {"r²SCAN_gap_without_the_coupling_eV": 0.86, "r²SCAN_gap_with_the_coupling_eV": 0.86, "valence_top_at": "zone-boundary point k = (0.5, 0, 0)", "conduction_bottom_at": "Γ", "valence_spin_splitting_meV": 0, "valence_spin_splitting_coefficient_α_eV_Å": 0, "conduction_spin_splitting_meV": 0, "conduction_spin_splitting_coefficient_α_eV_Å": 0}, "structure": {"cell": {"a": 9.452, "b": 6.203, "c": 11.971, "beta": 129.88}, "sites": [["Sr", "4e", 0.0332, 0.2358, 0.148], ["Ge", "4e", 0.4889, 0.6844, 0.9066], ["Se", "4e", 0.1842, 0.7165, 0.21], ["Se", "4e", 0.2158, 0.1999, -0.0063], ["Se", "4e", 0.5043, 0.7004, 0.1149]], "relaxed_in": "r²SCAN+rVV10", "starting_structure": "a calculated one from the Alexandria database"}, "ground_state": {"method": "r²SCAN+rVV10", "program": "dft", "energy_above_hull_meV_per_atom": 77, "magnetic_order": "none"}, "notes_on_the_results": {"notes": ["Without the coupling, neither edge is a threefold level that lies clear of the other bands, so no split-off energy is given.", "The remaining notes are on the crystal's structure and ground state.", "At its size, the gap in r²SCAN+rVV10 is typically 20 to 40% too narrow, by our tests, and can be under half the real one."]}, "run_times": {"this_property": ["r²SCAN single point (20 atoms, 18 k-points): 34 s on 4 vCPUs (Intel Xeon).", "r²SCAN single point (20 atoms, 72 k-points): 26 s on 16 vCPUs (Intel Xeon).", "r²SCAN single point with band energies, 4 runs (20 atoms, 48 k-points): from 9 s (bands at 15 k-points) to 61 s (bands at 102 k-points) on 16 vCPUs, summing to 2.2 min.", "r²SCAN+SOC single point with band energies (20 atoms, 32 k-points, with a search for the band edges over many further k-points): 45 s on 16 vCPUs (Intel Xeon).", "Together these used 57 vCPU-minutes."]}}